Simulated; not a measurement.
{"step": "Al(iPr-amd)(CH3)2* → Al(iPr-amd)(CH3)* + CH3*", "abbreviations": {"iPr-amd": "N,N'-diisopropylacetamidinate, C8H17N2"}, "face": "θ-CuAl₂(001)", "about": "Part of a network of reactions for the thermal atomic layer deposition of CuAl2 on itself. The slab was cut from the crystal at rev-vdW-DF2's lattice (a = 6.044, c = 4.870 Å), and is 7.1 Å thick, with its lowest 55% of atoms held and Al outermost. In rev-vdW-DF2 it had the lowest surface energy of 29 endings of 9 low-index faces that aren't polar, each in its smallest cell, at chemical potentials midway between those of the film's equilibria with its two neighbouring solids. In rev-vdW-DF2's tests of this slab with Cl, CO and an adatom, a finer k-mesh than the energies' moved an energy of adsorption by up to 0.07 eV (5.8%), a wider cell (where the site was the same) by 0.02 eV (1.8%), and more held layers by 0.10 eV (8.0%), where the percentages are of those energies' mean size. The film is taken to be this form of the crystal, though it may grow in another, or be amorphous.", "method": "Plane-wave PAW DFT in our DFT code. rev-vdW-DF2 made the structures and vibrations, from starts that learned potentials proposed, and r²SCAN+rVV10, optB88-vdW and RPBE are single points on those structures. optB88-vdW is close kin to rev-vdW-DF2, so their agreement shows little, and RPBE has no dispersion, so it binds large fragments too weakly. A star marks what is adsorbed. Each fragment is alone in its cell on a clean face, where a film that grows is crowded and rough. Energies are electronic, with no zero-point energy unless they say so. The slab is Al80Cu30, with its lowest 60 atoms held, in a cell of 1.83 nm² by 25 Å, with a dipole correction. Its k-mesh is 2×2 shifted for structures and 3×3 for energies, which are extrapolated from a Gaussian smearing of 0.2 eV. Each energy had a search for lower electronic states. rev-vdW-DF2's also tested for a magnet, and the other methods have spin only where it found one. Wavenumbers are with the slab held still, so by the reduced mass the stretch of a bond to one of its atoms is too low, by up to about half where that atom is much the lighter. Reactants and products are each at their lowest found, and apart, from runs that aren't among those timed here. Free molecules and solids were relaxed in rev-vdW-DF2 too, in cells and meshes of their own, and each method has one cutoff for them and the slab. Atoms count as bonded within 1.22 times the sum of their covalent radii plus 0.1 Å, and hollows of different stacking aren't told apart.", "search": "The learned potential PET-MAD began 18 scans and 40 guesses with the bonds half made, and refined the lowest, which it also tried at 24 other places. Another learned potential climbed from 32 copies of the lowest tops. DFT tried 3 of the lowest paths, and a lower one may exist. Moves between sites and conformers are taken to be faster than the step. One calculator jumped between all these structures, which is the likely cause of any warning on its trajectory's energy.", "known_errors": ["Against 15 barriers of small molecules on Ru, Rh, Ir and NiAl, derived from measurements (three are those of functionals that match molecular beams, one of them RPBE), the mean absolute error was 0.41 eV (46% of the mean size) in rev-vdW-DF2, 0.50 (55%) in r²SCAN+rVV10, 0.35 (39%) in optB88-vdW and 0.16 (18%) in RPBE. On average rev-vdW-DF2 put the 7 from the gas 0.56 eV (77%) too low, the 5 splittings on the surface 0.29 eV (31%) too low and the 3 recombinations 0.28 eV (22%) too high. In rev-vdW-DF2, 29 differences between them of over 0.2 eV (0.87 on average) were 58% off, and 86% had the right sign. So rev-vdW-DF2 missed our pass mark (0.2 eV and 25%, with differences under 50% off and 85% right in sign). RPBE met it. Trends between faces are barely tested. No measured case had a halogen, a precursor or a large ligand, or was on Mo or a silicide.", "In all 26 whole reactions that were checked against tabulated enthalpies (of metal halides, carbonyls and RuO₄), all four methods put the way from the gaseous precursor to the film too far uphill, by a mean 1.6 to 1.9 eV a molecule (47% to 57% of the mean size). Their spread doesn't show this error, and how it's shared among the steps is unknown.", "A random 162 steps were searched again on PET-MAD alone, about three times as hard and from another seed. In rev-vdW-DF2 its top was over 0.1 eV lower (about 14% of a typical barrier) in 24, and that much higher in 11. Only 10 of the lower ones were converged saddles that lead to the products, and those were at most 0.5 eV lower.", "As a test of the program alone, VASP made r²SCAN+rVV10 single points on the same structures for 1099 steps of smaller fragments without spin. Its barriers differed from our DFT code's by a mean 0.004 eV (0.6% of their mean size), and by at most 0.03."], "outcome": "The top is a saddle that was converged on DFT's forces, with a negative curvature along its mode. DFT relaxations from its two sides gave the structures before and after it. Those could stop at 0.05 eV/Å, so either may be a shelf and no true minimum.", "top_above_the_reactants_eV": {"rev-vdW-DF2": 0.32, "r²SCAN+rVV10": 0.37, "optB88-vdW": 0.41, "RPBE": -0.06, "range": "0.47 eV, 162% of their mean size (0.09 eV without RPBE)"}, "top_above_the_free_molecule_eV": {"rev-vdW-DF2": -0.67, "r²SCAN+rVV10": -0.76, "optB88-vdW": -0.76, "RPBE": 1.24, "range": "2.00 eV, 233% of their mean size (0.09 eV without RPBE)", "signs": "differ, but only by RPBE's"}, "reaction_energy_eV": {"rev-vdW-DF2": -0.33, "r²SCAN+rVV10": -0.38, "optB88-vdW": -0.25, "RPBE": -0.47, "range": "0.22 eV, 62% of their mean size (0.13 eV without RPBE)", "signs": "agree"}, "rates": {"about": "By transition-state theory, at kT/h over the highest in free energy of the top and the two sides, with no tunnelling, diffusion or count of equivalent paths. Where two fragments meet, a constant is per site, and is to be multiplied by both coverages. The adsorbate's atoms vibrate harmonically on a rigid slab, with imaginary modes and those under 50 cm⁻¹ raised to that, which understates the entropy of what is loosely bound.", "°C": [200, 300, 400], "forward": {"rev-vdW-DF2_zero_point_change_to_the_top_eV": 0.03, "rev-vdW-DF2_prefactor_over_the_top_at_300_°C_per_s": "5.2e+13", "log10_rate_constant_per_s": {"rev-vdW-DF2": [9.8, 10.6, 11.1], "r²SCAN+rVV10": [9.3, 10.2, 10.7], "optB88-vdW": [8.9, 9.8, 10.4], "RPBE": [13.0, 13.1, 13.1], "range": [4.1, 3.3, 2.7], "range_without_RPBE": [0.9, 0.8, 0.7]}}, "backward": {"rev-vdW-DF2_zero_point_change_to_the_top_eV": 0.05, "rev-vdW-DF2_prefactor_over_the_top_at_300_°C_per_s": "4.7e+12", "log10_rate_constant_per_s": {"rev-vdW-DF2": [5.1, 6.5, 7.4], "r²SCAN+rVV10": [4.1, 5.6, 6.6], "optB88-vdW": [5.0, 6.4, 7.3], "RPBE": [6.8, 7.8, 8.4], "range": [2.7, 2.2, 1.8], "range_without_RPBE": [1.0, 0.9, 0.8]}}, "from_the_gas": {"about": "Of an ideal gas that is trapped at every collision, and then either leaves or takes this step, on 15 sites a nm².", "collisions_per_site_and_s_at_10_Pa": [5700.0, 5200.0, 4800.0], "log10_chance_per_collision": {"rev-vdW-DF2": [-1.7, -2.7, -3.4], "r²SCAN+rVV10": [-0.8, -1.9, -2.7], "optB88-vdW": [-0.8, -2.0, -2.8], "RPBE": [-22.9, -20.4, -18.5], "range": [22.1, 18.5, 15.8], "range_without_RPBE": [0.9, 0.8, 0.7]}}}, "in_rev-vdW-DF2": {"apart": {"Al(iPr-amd)(CH3)2*": "C to 1 Al; N to 1 Al (×2)", "Al(iPr-amd)(CH3)*": "Al to 3 Al and 1 Cu; C to 1 Al; N to 1 Al (×2)", "CH3*": "C to 1 Al"}, "along_the_path": {"before": {"eV_against_the_top_on_the_structures_mesh": -0.03, "parting_Al1–C2_Å": 2.19, "bonded": "Al to 4 Al and 1 Cu; C to 1 Al; N to 1 Al"}, "top": {"eV_against_the_top_on_the_structures_mesh": 0.0, "parting_Al1–C2_Å": 2.56, "bonded": "Al to 4 Al and 1 Cu; C to 1 Al; N to 1 Al"}, "after": {"eV_against_the_top_on_the_structures_mesh": -0.05, "parting_Al1–C2_Å": 3.21, "bonded": "Al to 4 Al and 1 Cu; C to 1 Al; N to 1 Al"}}, "at_the_top": {"bonds_to_the_slab_Å": {"Al1–Cu(s)": [2.5], "Al1–Al(s)": [2.84, 2.84, 2.85, 3.06], "C2–Al(s)": [2.08], "N26–Al(s)": [2.0]}, "own_bonds_Å": {"Al1–C6": 2.02, "C10–C14": 1.51, "Al1–N15": 1.93, "C14–N15": 1.35, "N15–C16": 1.49, "C16–C18": 1.54, "C16–C22": 1.53, "C14–N26": 1.33, "N26–C27": 1.49, "C27–C29": 1.53, "C27–C33": 1.54}, "bader_charge_e": -0.59, "bader_charges_e": {"Al1": 1.91, "C2": -0.78, "C6": -0.69, "C10": 0.01, "C14": 1.01, "N15": -1.36, "C16": 0.33, "C18": 0.02, "C22": 0.01, "N26": -1.35, "C27": 0.32, "C29": 0.02, "C33": 0.01}, "work_function_eV": {"clean": 4.06, "with_it": 3.3}, "d_band_centre_of_the_bonded_atoms_when_clean_eV": -3.83, "largest_move_of_a_slab_atom_Å": 0.6, "wavenumbers_cm-1": "72i 46 52 62 69 96 107 112 127 133 148 153 157 164 175 187 194 209 216 225 235 240 246 261 292 328 367 381 395 420 429 439 499 547 554 570 579 621 629 662 712 773 805 867 901 903 915 926 932 989 1011 1025 1095 1102 1119 1121 1145 1161 1162 1173 1295 1295 1320 1341 1345 1349 1357 1366 1367 1378 1387 1396 1406 1415 1416 1426 1429 1433 1438 1445 1448 1453 1458 1465 1501 2869 2902 2903 2916 2927 2931 2946 2952 2953 2982 2984 2986 2997 3002 3007 3007 3008 3016 3023 3025 3031 3036 3139", "structure_Å": "Al1 0.00 0.00 1.72; C2 -0.09 -2.45 2.46; H3 0.45 -1.83 3.20; H4 -1.16 -2.46 2.73; H5 0.30 -3.47 2.63; C6 -1.72 0.21 2.76; H7 -1.45 0.01 3.81; H8 -2.14 1.23 2.70; H9 -2.53 -0.49 2.50; C10 2.96 0.15 4.74; H11 2.21 -0.17 5.47; H12 3.88 -0.42 4.90; H13 3.18 1.20 4.94; C14 2.43 -0.01 3.34; N15 1.32 0.66 2.97; C16 0.88 1.93 3.63; H17 -0.02 2.21 3.05; C18 0.42 1.82 5.09; H19 -0.28 2.65 5.30; H20 -0.11 0.88 5.28; H21 1.25 1.91 5.80; C22 1.88 3.07 3.42; H23 2.09 3.21 2.35; H24 2.83 2.91 3.94; H25 1.45 4.01 3.80; N26 3.00 -0.82 2.44; C27 3.99 -1.86 2.83; H28 4.19 -2.37 1.87; C29 3.42 -2.93 3.76; H30 3.16 -2.54 4.75; H31 2.52 -3.39 3.32; H32 4.17 -3.73 3.89; C33 5.36 -1.34 3.29; H34 5.59 -0.36 2.86; H35 5.46 -1.27 4.39; H36 6.14 -2.04 2.95; Cu(s) 0.40 -0.24 -0.74; Al(s) 2.76 -0.47 0.49; Al(s) 0.28 -2.52 0.41; Al(s) 0.21 2.21 -0.05; Al(s) -2.09 -0.50 -0.14"}}, "notes": ["Whatever has over nine atoms other than H is in a wider cell than the rest. Each energy is taken against its own cell's clean slab.", "In RPBE the reactant lies above the free molecule at this structure, so that method's rates here mean little.", "No barrier was sought between the gas and its adsorbed state.", "In RPBE the top lies below the reactants or the products, so the barrier is only the rise to the higher of those."], "run_times": ["a search for a fragment's poses with the learned potential PET-MAD (146 atoms): 2,416 s on 16 vCPUs (Intel Xeon).", "a search for a step's saddles with the learned potential PET-MAD (146 atoms): 3,307 s on 16 vCPUs (AMD EPYC).", "rev-vdW-DF2 search for a saddle and its ends in our DFT code, with the learned potential PET-MAD choosing the steps, 2 runs (146 atoms): 393 to 753 s each on 16 vCPUs (AMD EPYC).", "rev-vdW-DF2 relaxation of a slab in our DFT code (110 atoms): 31 s on 16 vCPUs (AMD EPYC).", "rev-vdW-DF2 single point on a slab in our DFT code, with a search for lower electronic states, 3 runs (110 to 146 atoms): 31 to 426 s each on 16 vCPUs (AMD EPYC, Intel Xeon).", "r²SCAN+rVV10 single point on a slab in our DFT code, with a search for lower electronic states, 2 runs (110 to 146 atoms): 165 to 713 s each on 16 vCPUs (AMD EPYC, Intel Xeon).", "optB88-vdW single point on a slab in our DFT code, with a search for lower electronic states, 2 runs (110 to 146 atoms): 66 to 79 s each on 16 vCPUs (AMD EPYC).", "RPBE single point on a slab in our DFT code, with a search for lower electronic states, 2 runs (110 to 146 atoms): 41 to 94 s each on 16 vCPUs (AMD EPYC, Intel Xeon).", "searches for saddles and their ends with a learned potential, and not DFT (146 atoms): 32 s on one shared H100.", "rev-vdW-DF2 force constants of an adsorbate by finite differences in our DFT code, 6 runs (146 atoms): 748 to 2,014 s each on 16 vCPUs (AMD EPYC, Intel Xeon)."]}